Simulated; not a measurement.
{"step": "HI* → H* + I*", "covered_by": "Cl*, 7 in the cell, or 7.0 a nm²", "face": "Rh(111)", "about": "Part of a network of reactions for the thermal atomic layer deposition of Rh on itself. The slab was cut from the crystal at rev-vdW-DF2's lattice (a = 3.811 Å), and is 6.6 Å thick, with its lowest 50% of atoms held. In rev-vdW-DF2's tests of this slab with Cl, CO and an adatom, a finer k-mesh than the energies' moved an energy of adsorption by up to 0.01 eV (0.6%), a wider cell (where the site was the same) by 0.04 eV (2.1%), and more held layers by 0.06 eV (3.0%), where the percentages are of those energies' mean size. The clean slab has no moment in rev-vdW-DF2, but r²SCAN+rVV10 has a magnetic state that is 3 meV an atom lower, which isn't used.", "method": "Plane-wave PAW DFT in our DFT code. rev-vdW-DF2 made the structures and vibrations, from starts that learned potentials proposed, and r²SCAN+rVV10, optB88-vdW and RPBE are single points on those structures. optB88-vdW is close kin to rev-vdW-DF2, so their agreement shows little. RPBE has no dispersion, so it binds large fragments too weakly, to the slab and to each other. A star marks what is adsorbed. Energies are electronic, with no zero-point energy unless they say so. PET-MAD ran with D3 dispersion. The slab is Rh64, with its lowest 32 atoms held, in a cell of 1.01 nm² by 22.5 Å, with a dipole correction. Its k-mesh is 2×2 shifted for structures and 3×3 shifted for energies, which are extrapolated from a Gaussian smearing of 0.2 eV. Each energy had a search for lower electronic states. rev-vdW-DF2's also tested for a magnet, and the other methods have spin only where it found one. In a bond or a structure the slab's atoms are marked (s) and the layer's (l), and z is from the slab's highest atom under the layer alone. Atoms count as bonded within 1.22 times the sum of their covalent radii plus 0.1 Å, and hollows of different stacking aren't told apart. Wavenumbers are with the slab held still, so by the reduced mass the stretch of a bond to one of its atoms is too low, by up to about half where that atom is much the lighter. The layer is held still too, so the stretch of a heavy atom's bond to one of its light atoms can be several times too low. The layer's copies are spectators, and whatever the equation names is added to them. Every structure has that same count, which stay whole on the slab but are arranged anew, and its energy is taken against the layer alone, as its own search arranged it, which needn't be the lowest way. What is added can squeeze the spectators into the rest of a small cell, which can cost more than on a wide face at this coverage. Only a metal atom that is added, bare or in a complex, may bond to spectators, and not if one of its ligands is their like. Any other bond to one counts as another species, and so as another step. Whether such a layer would form, or last at a process's temperature, isn't tested here. Each reactant and product is at its lowest found, in a cell of its own with the whole layer.", "the_layer_alone_in_rev-vdW-DF2": {"copies_by_their_bonds": {"Cl to 2 Rh": 5, "Cl to 3 Rh": 2}}, "search": "The learned potential PET-MAD began 18 scans and 40 guesses with the bonds half made, tried tops in 48 further arrangements of the spectators, and refined the lowest. DFT tried 3 of its lowest paths, and a lower one may exist. Moves between sites, of the spectators too, are taken to be faster than the step.", "known_errors": ["Against 15 barriers of small molecules on Ru, Rh, Ir and NiAl, derived from measurements (three are those of functionals that match molecular beams, one of them RPBE), the mean absolute error was 0.41 eV (46% of the mean size) in rev-vdW-DF2, 0.50 (55%) in r²SCAN+rVV10, 0.35 (39%) in optB88-vdW and 0.16 (18%) in RPBE. On average rev-vdW-DF2 put the 7 from the gas 0.56 eV (77%) too low, the 5 splittings on the surface 0.29 eV (31%) too low and the 3 recombinations 0.28 eV (22%) too high. In rev-vdW-DF2, 29 differences between them of over 0.2 eV (0.87 on average) were 58% off, and 86% had the right sign. So rev-vdW-DF2 missed our pass mark (0.2 eV and 25%, with differences under 50% off and 85% right in sign). RPBE met it. Trends between faces are barely tested. No measured case had a halogen, a precursor or a large ligand, or was on Mo or a silicide.", "That check is of clean faces. Among spectators only two values were checked, water's binding among O on Ru and CO's barrier to burning among O on Rh (with 0.44 of a layer, against the measured 0.5), and the mean absolute error was 0.18 eV (20% of the mean size) in rev-vdW-DF2, 0.33 (37%) in r²SCAN+rVV10, 0.18 (21%) in optB88-vdW and 0.27 (30%) in RPBE. These are too few for a pass.", "A lower arrangement may exist. A fragment that is no step's reactant has seldom had such a start.", "Of 161 random states and tops on covered faces, a search twice as long from another seed found one lower by over 0.1 eV for 29 (18%), by 1.12 eV at most, and only a higher one for 25. It found one for 1 of the 2 that had none.", "In 14 random cases with no spin in the narrower cells, VASP's r²SCAN+rVV10 gave the saddles' heights over their two ends within 0.008 eV of this program's on average (1.0% of their mean size), and 0.04 eV at worst."], "outcome": "The top is a saddle that was converged on DFT's forces, with a negative curvature along its mode. DFT relaxations from its two sides gave the structures before and after it. Those could stop at 0.05 eV/Å, so either may be a shelf and no true minimum.", "top_above_the_reactants_eV": {"covered": {"rev-vdW-DF2": 0.2, "r²SCAN+rVV10": 0.23, "optB88-vdW": 0.22, "RPBE": 0.25, "range": "0.05 eV, 22% of their mean size (0.03 eV without RPBE)"}}, "top_above_the_free_molecule_eV": {"covered": {"rev-vdW-DF2": -0.17, "r²SCAN+rVV10": -0.23, "optB88-vdW": -0.2, "RPBE": 0.76, "range": "0.99 eV, 291% of their mean size (0.06 eV without RPBE)", "signs": "differ, but only by RPBE's"}}, "top_above_the_products_eV": {"covered": {"rev-vdW-DF2": 1.11, "r²SCAN+rVV10": 1.19, "optB88-vdW": 1.07, "RPBE": 1.11, "range": "0.12 eV, 11% of their mean size (0.12 eV without RPBE)"}}, "reaction_energy_eV": {"covered": {"rev-vdW-DF2": -0.91, "r²SCAN+rVV10": -0.97, "optB88-vdW": -0.85, "RPBE": -0.87, "range": "0.12 eV, 13% of their mean size (0.12 eV without RPBE)", "signs": "agree"}, "clean": {"rev-vdW-DF2": -2.03, "r²SCAN+rVV10": -2.27, "optB88-vdW": -1.93, "RPBE": -1.83}}, "rates": {"about": "By transition-state theory, at kT/h over the highest in free energy of the top and the two sides, with no tunnelling, diffusion or count of equivalent paths. Where two fragments meet, a constant is per site, and is to be multiplied by both coverages. The adsorbate's atoms vibrate harmonically on a rigid slab, with imaginary modes and those under 50 cm⁻¹ raised to that, which understates the entropy of what is loosely bound. They leave out the layer's own vibrations and the entropy of its arrangements.", "°C": [200, 300, 400], "forward": {"rev-vdW-DF2_zero_point_change_to_the_top_eV": -0.05, "rev-vdW-DF2_prefactor_over_the_top_at_300_°C_per_s": "9.4e+12", "log10_rate_constant_per_s": {"rev-vdW-DF2": [11.3, 11.6, 11.9], "r²SCAN+rVV10": [11.0, 11.4, 11.7], "optB88-vdW": [11.0, 11.4, 11.7], "RPBE": [10.8, 11.2, 11.5], "range": [0.5, 0.4, 0.4], "range_without_RPBE": [0.3, 0.2, 0.2]}}, "backward": {"rev-vdW-DF2_zero_point_change_to_the_top_eV": -0.07, "rev-vdW-DF2_prefactor_over_the_top_at_300_°C_per_s": "5.4e+13", "log10_rate_constant_per_s": {"rev-vdW-DF2": [2.5, 4.6, 6.0], "r²SCAN+rVV10": [1.7, 3.9, 5.4], "optB88-vdW": [3.0, 4.9, 6.3], "RPBE": [2.5, 4.6, 6.0], "range": [1.3, 1.0, 0.9], "range_without_RPBE": [1.3, 1.0, 0.9]}}, "from_the_gas": {"about": "Of an ideal gas that is trapped at every collision, and then either leaves or takes this step, on 15 sites a nm². It assumes a free way to where the path begins, which may be a ready hole in the layer, so the real chance may be orders of magnitude lower.", "collisions_per_site_and_s_at_10_Pa": [7100.0, 6500.0, 6000.0], "log10_chance_per_collision_if_the_way_in_is_free": {"rev-vdW-DF2": [-0.5, -0.7, -0.8], "r²SCAN+rVV10": [-0.2, -0.3, -0.5], "optB88-vdW": [-0.3, -0.5, -0.6], "RPBE": [-10.3, -8.8, -7.7], "range": [10.1, 8.5, 7.2], "range_without_RPBE": [0.3, 0.4, 0.3]}}}, "in_rev-vdW-DF2": {"apart": {"HI*": "I to 1 Rh", "H*": "H to 3 Rh", "I*": "I to 3 Rh"}, "along_the_path": {"before": {"eV_against_the_top_on_the_structures_mesh": -0.11, "parting_I1–H2_Å": 1.65, "bonded": "I to 1 Rh"}, "top": {"eV_against_the_top_on_the_structures_mesh": 0.0, "parting_I1–H2_Å": 1.71, "bonded": "I to 1 Rh"}, "after": {"eV_against_the_top_on_the_structures_mesh": -0.64, "parting_I1–H2_Å": 2.63, "bonded": "I to 1 Rh; H to 3 Rh"}}, "at_the_top": {"bonds_to_the_slab_Å": {"I1–Rh(s)": [2.68]}, "own_bonds_Å": {"I1–H2": 1.71}, "bader_charge_e": 0.22, "bader_charges_e": {"I1": 0.2, "H2": 0.02}, "work_function_eV": {"the_layer_alone": 5.65, "with_it": 5.48}, "wavenumbers_cm-1": "484i 48 58 95 268 1576", "to_the_nearest_spectators_Å": ["H2–Cl(l) 2.53", "H2–Cl(l) 3.12", "I1–Cl(l) 3.76"], "structure_Å": "I1 0.00 0.00 2.69; H2 1.58 -0.29 2.12; Rh(s) -0.22 -0.06 0.02; Cl(l) 3.84 0.82 1.86; Cl(l) 3.91 -2.36 2.33; Cl(l) 0.49 -3.66 1.98"}}, "notes": ["On the clean face's lowest proposed path DFT found no saddle, as it only falls towards the products, so there is no top to compare.", "In RPBE the reactant lies above the free molecule at this structure, so barriers and rates from that state mean little there."], "doubts": ["The barrier to getting through the layer from the gas has no estimate here, and may be what limits this step.", "Some of these results are doubtful; see the notes after them."], "notes_on_the_results": {"doubts": ["In rev-vdW-DF2 1 of 6 starts of HI* didn't stay as they were. The lowest of those bonded to a spectator, or changed or pushed off one, 0.21 eV below the given state, which may be short-lived.", "In rev-vdW-DF2 1 of 2 starts of HI* on the clean face didn't stay as they were. The lowest of those became H* + I*, 1.99 eV below the given state, which may be short-lived."]}, "run_times": ["a search for a fragment's layers with the learned potential PET-MAD (80 atoms): 1,320 s on 16 vCPUs (AMD EPYC).", "anneals by molecular dynamics, and relaxations with a learned potential, and not DFT (71 atoms): 82 s on one shared H100.", "relaxations with a learned potential, and not DFT (71 atoms): 2 s on one shared H100.", "rev-vdW-DF2 relaxation of a slab in our DFT code, 4 runs (71 atoms): 32 to 49 s each on 16 vCPUs (AMD EPYC).", "rev-vdW-DF2 single point on a slab in our DFT code, with a search for lower electronic states, 3 runs (71 to 73 atoms): 17 to 310 s each on 16 vCPUs (AMD EPYC).", "a search for a fragment's poses with the learned potential PET-MAD (66 atoms): 242 s on 16 vCPUs (AMD EPYC).", "a search for a step's saddles with the learned potential PET-MAD, 2 runs (66 to 73 atoms): 1,317 to 1,682 s each on 16 vCPUs (AMD EPYC, Intel Xeon).", "a search for a fragment's poses among spectators with the learned potential PET-MAD (73 atoms): 371 s on 16 vCPUs (Intel Xeon).", "rev-vdW-DF2 search for a saddle and its ends in our DFT code, with the learned potential PET-MAD choosing the steps (73 atoms): 575 s on 16 vCPUs (AMD EPYC).", "r²SCAN+rVV10 single point on a slab in our DFT code, with a search for lower electronic states, 2 runs (71 to 73 atoms): 145 to 150 s each on 16 vCPUs (AMD EPYC).", "optB88-vdW single point on a slab in our DFT code, with a search for lower electronic states, 2 runs (71 to 73 atoms): 56 to 63 s each on 16 vCPUs (AMD EPYC, Intel Xeon).", "RPBE single point on a slab in our DFT code, with a search for lower electronic states, 2 runs (71 to 73 atoms): 42 to 53 s each on 16 vCPUs (AMD EPYC).", "rev-vdW-DF2 force constants of an adsorbate by finite differences in our DFT code (73 atoms): 264 s on 16 vCPUs (AMD EPYC)."]}